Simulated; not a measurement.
{"formula": "SrAg10Al2", "space_group": "Fmmm", "property": "optical response and colour of a metal", "method": {"name": "r²SCAN", "program": "dft", "known_error": "In our tests on 21 metals, its reflectance near 633 nm missed the measured one by 4 percentage points in the median, but by 19 to 28 in copper, TiN and AuAl₂, and in an earlier test by 38 in VN."}, "notes": ["The spectrum is that of independent particles, without local fields or spin–orbit coupling. The free electrons' damping isn't calculated, but taken as 0.1 eV. The transitions between bands are smeared by 0.1 eV, and their lifetimes, which would smooth peaks and dips, are left out.", "A reflectance is a flat surface's at normal incidence, and the colour is that of its mirror reflection in daylight. They and ε are means over polarisations. The film is free-standing and has that mean ε, and the sunlight is AM1.5G. The sphere is far smaller than the wavelength, and a value for a range is a mean over photon energy.", "r²SCAN puts the filled d bands of Ag too high, so any transitions from them begin too low, in a true metal by some tenths of an eV.", "The lowest plasmon is taken as the first energy at which ε₁ rises through zero with an ε₂ under 2, or under 5 if that zero is sharp. The strongest peak of energy loss can lie far higher."], "structure": {"cell": {"a": 5.415, "b": 13.112, "c": 13.767}, "sites": [["Sr", "4a", 0, 0, 0], ["Ag", "8e", 0.25, 0.25, 0], ["Ag", "16m", 0, 0.1098, 0.3838], ["Ag", "16m", 0, 0.1725, 0.1771], ["Al", "8d", 0.25, 0, 0.25]], "relaxed_in": "r²SCAN", "starting_structure": "a calculated one from the Alexandria database"}, "values": {"unscreened_plasma_energy_of_free_electrons_eV": 5.2, "least_unscreened_plasma_energy_over_polarisations_eV": 4.82, "polarisation_of_plasmon_and_onset": "along a", "lowest_plasmon_eV": 7.39, "interband_onset_eV": null, "reflectance_percent": {"450 nm": 74, "550 nm": 78, "633 nm": 80, "650 nm": 80}, "permittivity_at_633_nm": {"ε1": -19, "ε2": 12}, "interband_ε2": {"0.5 eV": 102, "0.75 eV": 73, "1 eV": 54, "1.25 eV": 35, "1.5 eV": 25, "2 eV": 11, "3 eV": 4.0, "5 eV": 4.1}, "plasmonic_quality_−ε1/ε2_at_633_nm": 1.5, "colour_CIELAB": {"L*": 91, "a*": 0, "b*": 3, "C*": 3}, "sunlight_absorbed_by_an_opaque_piece_percent": 22, "daylight_through_a_10_nm_film_percent": 32, "width_of_hyperbolic_range_eV": 0.0, "absorption_of_a_small_sphere_in_water_um2_per_um3": {"400 to 700 nm": 21, "700 to 1350 nm": 2.6}, "mean_interband_ε2_from_800_to_2500_nm": 54}, "ground_state": {"method": "r²SCAN", "program": "dft", "energy_above_hull_meV_per_atom": 17, "magnetic_order": "none"}, "notes_on_the_results": {"notes": ["The free electrons' plasma energy is 5.20 eV (5.4 along a, 5.4 along b and 4.8 along c). The plasmon is given for light polarised along a, where the crystal conducts best. With the transitions between bands, the lowest plasmon lies at 7.39 eV, where that polarisation's ε₁ rises through zero and ε₂, with the free electrons' part, is 1.6. By axis, the lowest plasmons are: 7.39 eV along a, none under 8 eV (a zero at 7.63 eV is too damped) along b and 7.41 eV along c.", "Up to 8 eV, the mean ε₂ of the transitions between bands has a local peak of 4.3 at 4.4 eV. For light polarised along a, the ε₂ of the transitions between bands is already over 1 at 0.3 eV, the lowest energy that is looked at, so no onset is given. A clear window, in which it stays under 1 just above the plasmon, is looked for only where the plasmon lies under 5 eV.", "At 633 nm, depending on the polarisation, it reflects 82% along a, 82% along b and 75% along c, a contrast of 7 points.", "Between 0.5 and 5 eV, a small sphere of it in water absorbs with its most prominent peak at 3.49 eV, where its cross-section for each volume is 135 μm² per μm³ and ε is −3.5 + 2.2i for the polarisation that absorbs most. The sphere's plasmon needs ε₁ near −3.5 and a small ε₂.", "From 7.40 eV to 7.62 eV, ε₁ is negative for one polarisation and positive for another. But to count as hyperbolic it has to be larger in size than ε₂ in both, and no such range is 0.05 eV wide. Within that stretch it comes nearest at 7.47 eV, where ε is 0.08 + 1.6i along a, −0.10 + 2.1i along b and 0.04 + 1.8i along c."]}, "run_times": {"this_property": ["r²SCAN single point with independent-particle optics (13 atoms, 256 k-points, 128-point k-mesh for the optics, 181 bands, k·p interpolation between the k-points): 2.8 min on 4 vCPUs (AMD EPYC)."]}}